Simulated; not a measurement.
{"film": "amorphous In–Zn oxide (In:Zn = 1:2)", "defect": "one added H", "series": "Added H atoms in amorphous In–Zn oxide (In:Zn = 1:2), from site to site", "method": "Plane-wave PAW DFT in our DFT code, at the one k-point (¼, ¼, ¼) and at the film's own fixed lattice. r²SCAN found the structures, with the middle of a smooth cutoff at 330 eV in the searches and then at 540 eV. HSE06, DD-PBE0 and HISS are single points at those structures, at 510 eV. DD-PBE0 has 1/ε∞ = 0.249 of exact exchange, by the film's calculated ε∞, and HISS is a double range-separated hybrid. An even number of electrons was relaxed without spin, and then tested for a lower magnetic state in r²SCAN, but in the hybrids only at saddles with a narrow gap. \"HSE06, relaxed\" is no single point, but has each structure converged again in HSE06. At each charge DFT relaxed starting structures about the site, and for a full shell that stayed there a learned potential proposed more. The lowest form at the site was taken, which needn't be the lowest in the cell. Where hops were searched, it then settled, step by step, into any lower minimum that it reaches with its electrons kept, either over less than 0.2 eV or, if that minimum is no hop away, by a way no higher than its lowest hop. Values are for the settled form unless they say otherwise. H was searched throughout one sphere, of radius 3.5 Å about an O, so its forms lie at different places. At +1 it's a hydroxyl. At −1 it was searched as H⁻ on metal, and separately as a hydroxyl beside two electrons that metals trap within 4.2 Å of the H, and a level takes the lower of those in each method unless it says otherwise. That second search mostly began by drawing two metals together as the O between them made way. It had no learned potential, hops or settling, so how fast its form arises is unknown, and charge 0 wasn't started from it. A hop moves an O or H by over 1.5 Å to another site, or changes what an H is bonded to. It keeps any trapped electrons at every minimum and saddle on its way, and in r²SCAN has a barrier back of at least 0.15 eV. Its barrier is r²SCAN's highest saddle over the start, with no zero-point energy or correction for images. Where it has several, those within 0.1 eV of that one were tested too, and some lower ones, as where its prefactor is large. Its rate adds the waiting time over any of them that lengthens the wait by a quarter or more in some method. An untested one may still be the slowest. A rate is along that one way, and counts no time in any minimum but the start. A hop's end may fall further. A single hop may be undone, so these aren't the activation energies of diffusion. Climbing-image nudged elastic bands (NEBs) ran towards the likeliest neighbouring minima. A saddle was sought at each hump, and any that converged was relaxed down both sides, until saddles, or NEBs with no hump, joined the two ends, or a few rounds had run. The lowest hops found are given, with each sort of end in turn. Rates are from harmonic transition-state theory with quantum modes and no thermal expansion, times Skodje and Truhlar's tunnelling factor for a parabolic barrier. A prefactor is one saddle's rate divided by exp(−barrier/kT), so it includes the zero-point energy, which the barrier leaves out. Every method's rate has r²SCAN's prefactor, in which any other mode within 15 cm⁻¹ of zero counts as 15. The modes are the whole cell's, at the lower cutoff. Structures and charges are r²SCAN's. In, Ga and Zn count as bonded to O within 2.65, 2.35 and 2.5 Å, and to H within 2.45, 2.2 and 2.25. A bond to O is broken or made if it passes that by 0.15 Å on both sides. Coordinates are in Å from the O, the vacant site, the H or the middle of two H.", "film's_making": "The film is modelled by 7 cubic, periodic and stoichiometric cells of 156 atoms, with no surface and no hydrogen of their own. A learned potential cooled each from a melt, at 10 K/ps from 1,900 to 700 K, at no pressure. 1 more of this film's cells was dropped for beginning to crystallise. r²SCAN relaxed the cells to zero pressure, though a cube keeps a shear stress of about 1 GPa, and aged them: it put a vacancy (neutral, and +2) or a proton at each O, or a hydride beside each metal atom, relaxed, undid that and relaxed again, and kept any form that was over 0.04 eV lower with no O–O or metal–metal bond. A wider search can still find lower ones. A sputtered or ALD film isn't made so, and its structure may differ.", "known_errors": "At 34 sites r²SCAN's search was repeated with twice the effort and another seed. Of their 50 lowest barriers, 37 stayed within 0.05 eV. The rest moved by a median of 24%, and three several-fold, mostly as the defect began in another form. At the full cutoff and with opposite finite differences, 12 hops' r²SCAN prefactors moved by 0.08 of a decade (root mean square; 20%), but the harmonic approximation itself wasn't tested. Converged again in cells eight times as large, in r²SCAN at the lower cutoff, 61 barriers moved by 0.10 eV (root mean square; 12% of their mean), and most where the defect rearranges the film widely. Nine more had saddles whose filled level lay over r²SCAN's conduction edge or within 0.3 eV of it, and at least four of those ionised. Even with their electrons kept at the defect, the nine fell by 25% on average (17% in HSE06 at those structures), and two by over 75%. At the same structures, 31 r²SCAN barriers differed in VASP by 0.05 eV (root mean square; 6%). Against the RPA at the same structures, 36 barriers of defects with H were on average 12% lower in r²SCAN, and 7 to 8% in HSE06 and DD-PBE0, while HISS's scattered by 12%. For 24 of bare vacancies, the root mean square difference was 5% in HSE06 and DD-PBE0, 10% in r²SCAN and 14% in HISS. ", "lab_check": "We found no measurement of single hops in a film, or of H⁻'s, so only H⁺'s long-range diffusion was tested. For H⁺ in crystalline In₂O₃, HSE06's diffusivity at 450 °C was 6 times the measured one, within our bar of 30 times, but its activation energy was 44% (0.21 eV) too high, which misses our bar of 25%. In amorphous InGaZnO₄, HSE06's diffusivity (a geometric mean of eight cells) was off from four measured ones by a factor of 12 (from the logarithms' root mean square), within the bar of 30, being about 12 times too low at 100 °C and 19 times too high at 400. Its activation energy was 54% (0.44 eV) over the slope through those four, which misses the bar of 25%, and the other methods' were 46 to 68% over. The search was widened after the first comparison, in which HSE06 had a factor of 14 and 61%. The four are from one study, by way of a later paper's figure, of films rich in H whose ratio we took to be 1:1:1, and don't lie on one line: deuterium's slope up to 200 °C is 0.89 eV, and H's from 300 °C is 1.29. In crystalline ZnO, where we set no bar as measured slopes disagree, HSE06's diffusivity at 300 °C was about 85 times two measured ones, which traps may lower. Models of films' anneals and transistors' drift that were built on like calculations have missed their tests against measurements.", "cell": {"atoms": "In24 Zn48 O84", "side_Å": 12.61, "film's_density_g/cm³": 6.17}, "site": "cell 6, site 117, an O that was chosen at random, apart from its cell's others", "charges": [{"charge": "+1", "start": {"hydrogen_is": "a hydroxyl", "hydrogen": [{"nearest_O_Å": 0.978, "next_O_Å": 1.82, "between_those_O_Å": 2.68, "nearest_O's_metals": "In at 2.12 Å (6 O), In at 2.14 Å (6 O)", "Bader_charge_e": 0.6}]}, "search": "15 relaxations at neighbouring places, 33 NEBs and 39 saddles", "hops": [{"hop": "the proton moves to another O", "saddles_on_the_way": 2, "H_moves_Å": [2.54], "film's_change": {"furthest_move": "Zn by 1.33 Å", "move_over_0.5_Å": "2 Zn, 1 In and 1 O", "bonds_broken": "1 In–O and 2 Zn–O", "bonds_made": "1 In–O and 2 Zn–O"}, "saddle": {"its_unstable_mode_moves_most": "H", "hydrogen": [{"nearest_O_Å": 1.166, "next_O_Å": 1.27, "between_those_O_Å": 2.42, "nearest_O's_metals": "In at 2.20 Å (5 O), In at 2.29 Å (6 O), In at 2.37 Å (6 O), In at 2.57 Å (6 O)", "Bader_charge_e": 0.6}], "atoms_within_3.5_Å_of_the_moving_H_xyz": "H 0.00 0.00 0.00; O 1.05 0.49 0.14; O -1.12 -0.46 -0.39; In 0.11 -0.18 -2.16; In -1.69 1.03 1.59; O -0.78 -0.65 2.37; In 1.31 -0.59 2.14; O -0.26 2.05 -1.95; In 0.63 2.80 -0.20; Zn -1.89 -1.95 1.34; O 1.69 -2.42 1.00; O -0.42 2.64 1.72; O -0.09 -2.36 -2.31; O -2.87 1.65 -0.04; In 3.20 0.93 0.06; In 0.61 -3.33 -0.55; In -3.28 -0.37 -0.97; O 2.15 -0.17 -2.73", "imaginary_wavenumber_cm⁻¹": 777}, "end": {"hydrogen_is": "a hydroxyl", "hydrogen": [{"nearest_O_Å": 0.996, "next_O_Å": 1.75, "between_those_O_Å": 2.67, "nearest_O's_metals": "In at 2.15 Å (5 O), In at 2.33 Å (6 O), In at 2.46 Å (6 O)", "Bader_charge_e": 0.59}]}, "end_over_the_start_eV": {"r²SCAN": 0.56, "HSE06": 0.55, "DD-PBE0": 0.55, "HISS": 0.59, "HSE06, relaxed": 0.56}, "barrier_eV": {"r²SCAN": 0.76, "HSE06": 0.77, "DD-PBE0": 0.78, "HISS": 0.86, "HSE06, relaxed": 0.78}, "barrier's_range_across_methods": {"eV": 0.1, "percent_of_their_mean": 13}, "zero-point_change_eV": -0.16, "other_saddles_that_slow_it": [{"over_r²SCAN's_highest_eV": {"r²SCAN": -0.03, "HSE06": 0.0, "DD-PBE0": -0.01, "HISS": -0.03}, "imaginary_wavenumber_cm⁻¹": 246, "zero-point_change_eV": -0.04, "prefactor_THz": {"100 °C": 3.5, "250 °C": 3.1, "400 °C": 3.0}}], "rates": {"100 °C": {"prefactor_THz": 220.0, "log10_of_the_rate_per_second": {"r²SCAN": 2.6, "HSE06": 2.3, "DD-PBE0": 2.2, "HISS": 1.3, "HSE06, relaxed": 2.0}, "range_in_decades": 1.3, "H's_rate_over_D's": 1.4}, "250 °C": {"prefactor_THz": 69.0, "log10_of_the_rate_per_second": {"r²SCAN": 5.4, "HSE06": 5.1, "DD-PBE0": 5.1, "HISS": 4.5, "HSE06, relaxed": 5.0}, "range_in_decades": 0.9, "H's_rate_over_D's": 1.4}, "400 °C": {"prefactor_THz": 37.0, "log10_of_the_rate_per_second": {"r²SCAN": 6.9, "HSE06": 6.7, "DD-PBE0": 6.7, "HISS": 6.2, "HSE06, relaxed": 6.6}, "range_in_decades": 0.7, "H's_rate_over_D's": 1.4}}, "notes": ["Its rates, and H's over D's (in r²SCAN), count the other saddle given too, while the barrier and the prefactor beside them are those of r²SCAN's highest alone. A height over it is from single points at both saddles, as the search left them, with spin tested only at a narrow gap. Relaxed HSE06 takes HSE06's."]}, {"hop": "the proton moves to another O", "saddles_on_the_way": 2, "H_moves_Å": [4.02], "film's_change": {"furthest_move": "Zn by 1.33 Å", "move_over_0.5_Å": "3 Zn and 2 In", "bonds_broken": "3 Zn–O", "bonds_made": "1 In–O and 2 Zn–O"}, "saddle": {"its_unstable_mode_moves_most": "H", "hydrogen": [{"nearest_O_Å": 1.12, "next_O_Å": 1.45, "between_those_O_Å": 2.56, "nearest_O's_metals": "Zn at 2.12 Å (4 O), Zn at 2.16 Å (4 O), Zn at 2.17 Å (5 O), In at 2.32 Å (5 O)", "Bader_charge_e": 0.6}], "atoms_within_3.5_Å_of_the_moving_H_xyz": "H 0.00 0.00 0.00; O -0.04 -1.05 0.39; O -0.07 1.42 -0.29; Zn -0.93 0.26 1.80; In 2.08 -1.23 -0.52; O 1.25 -0.22 -2.18; Zn -1.75 -1.92 -0.61; O -2.09 -0.25 -1.83; In -2.09 1.73 -0.92; O 0.49 1.45 2.50; O -2.60 0.84 1.10; Zn -0.50 -0.89 -2.79; In 1.47 1.97 -1.77; Zn 0.47 -2.32 2.07; O 3.00 -0.30 1.10; O -0.41 -1.00 3.19; O -0.41 -2.77 -1.89; In -0.34 3.07 1.53", "imaginary_wavenumber_cm⁻¹": 422}, "end": {"hydrogen_is": "a hydroxyl", "hydrogen": [{"nearest_O_Å": 1.002, "next_O_Å": 1.66, "between_those_O_Å": 2.66, "nearest_O's_metals": "Zn at 1.98 Å (4 O), Zn at 2.07 Å (5 O), In at 2.23 Å (5 O)", "Bader_charge_e": 0.61}]}, "end_over_the_start_eV": {"r²SCAN": 0.46, "HSE06": 0.44, "DD-PBE0": 0.44, "HISS": 0.52, "HSE06, relaxed": 0.45}, "barrier_eV": {"r²SCAN": 1.06, "HSE06": 1.13, "DD-PBE0": 1.13, "HISS": 1.31, "HSE06, relaxed": 1.14}, "barrier's_range_across_methods": {"eV": 0.25, "percent_of_their_mean": 22}, "zero-point_change_eV": -0.14, "rates": {"100 °C": {"prefactor_THz": 82.0, "log10_of_the_rate_per_second": {"r²SCAN": -0.4, "HSE06": -1.3, "DD-PBE0": -1.4, "HISS": -3.8, "HSE06, relaxed": -1.5}, "range_in_decades": 3.4, "H's_rate_over_D's": 2.8}, "250 °C": {"prefactor_THz": 28.0, "log10_of_the_rate_per_second": {"r²SCAN": 3.2, "HSE06": 2.6, "DD-PBE0": 2.5, "HISS": 0.8, "HSE06, relaxed": 2.4}, "range_in_decades": 2.4, "H's_rate_over_D's": 2.2}, "400 °C": {"prefactor_THz": 16.0, "log10_of_the_rate_per_second": {"r²SCAN": 5.2, "HSE06": 4.8, "DD-PBE0": 4.7, "HISS": 3.4, "HSE06, relaxed": 4.6}, "range_in_decades": 1.9, "H's_rate_over_D's": 1.8}}}, {"hop": "the proton moves to another O", "saddles_on_the_way": 2, "H_moves_Å": [3.41], "film's_change": {"furthest_move": "Zn by 1.32 Å", "move_over_0.5_Å": "2 Zn and 1 In", "bonds_broken": "1 In–O and 3 Zn–O", "bonds_made": "1 In–O and 2 Zn–O"}, "saddle": {"its_unstable_mode_moves_most": "H", "hydrogen": [{"nearest_O_Å": 1.128, "next_O_Å": 1.37, "between_those_O_Å": 2.49, "nearest_O's_metals": "Zn at 2.07 Å (4 O), Zn at 2.13 Å (4 O), In at 2.13 Å (6 O)", "Bader_charge_e": 0.59}], "atoms_within_3.5_Å_of_the_moving_H_xyz": "H 0.00 0.00 0.00; O 0.40 0.95 -0.46; O -0.31 -1.21 0.57; Zn -1.63 1.34 -0.47; In 1.40 -1.58 -0.63; O -2.10 0.53 1.25; In 1.65 1.59 1.15; O -2.07 -0.26 -1.53; O 2.24 -0.63 1.17; In -0.75 -0.22 2.67; In -2.40 -1.53 0.20; O 0.81 -1.09 -2.72; Zn -0.76 -0.03 -3.01; Zn 0.96 2.24 -2.05; O 0.52 1.39 2.99", "imaginary_wavenumber_cm⁻¹": 456}, "end": {"hydrogen_is": "a hydroxyl", "hydrogen": [{"nearest_O_Å": 0.982, "next_O_Å": 1.83, "between_those_O_Å": 2.8, "nearest_O's_metals": "Zn at 2.05 Å (4 O), Zn at 2.08 Å (4 O), In at 2.20 Å (6 O)", "Bader_charge_e": 0.57}]}, "end_over_the_start_eV": {"r²SCAN": 0.9, "HSE06": 0.88, "DD-PBE0": 0.88, "HISS": 0.89, "HSE06, relaxed": 0.9}, "barrier_eV": {"r²SCAN": 1.18, "HSE06": 1.12, "DD-PBE0": 1.13, "HISS": 1.14, "HSE06, relaxed": 1.14}, "barrier's_range_across_methods": {"eV": 0.05, "percent_of_their_mean": 5}, "zero-point_change_eV": -0.1, "rates": {"100 °C": {"prefactor_THz": 58.0, "log10_of_the_rate_per_second": {"r²SCAN": -2.1, "HSE06": -1.4, "DD-PBE0": -1.5, "HISS": -1.7, "HSE06, relaxed": -1.7}, "range_in_decades": 0.7, "H's_rate_over_D's": 3.0}, "250 °C": {"prefactor_THz": 24.0, "log10_of_the_rate_per_second": {"r²SCAN": 2.1, "HSE06": 2.6, "DD-PBE0": 2.5, "HISS": 2.4, "HSE06, relaxed": 2.4}, "range_in_decades": 0.5, "H's_rate_over_D's": 2.2}, "400 °C": {"prefactor_THz": 15.0, "log10_of_the_rate_per_second": {"r²SCAN": 4.4, "HSE06": 4.8, "DD-PBE0": 4.7, "HISS": 4.6, "HSE06, relaxed": 4.6}, "range_in_decades": 0.4, "H's_rate_over_D's": 1.9}}}]}, {"charge": "−1", "start": {"hydrogen_is": "H on metal", "hydrogen": [{"nearest_O_Å": 2.526, "its_metals": "Zn at 1.75 Å (4 O), In at 2.02 Å (5 O), In at 2.11 Å (4 O)", "Bader_charge_e": -0.5}]}, "search": "22 relaxations at neighbouring places, 17 NEBs and 29 saddles", "ionising": "It can give electrons to the conduction band, as it becomes a hydroxyl. In r²SCAN the lowest such way found has its top 1.07 eV over the start. That is only an upper bound, and has no rate, since the band lies well over its true edge at this k-point.", "hops": [{"hop": "H moves among the metals", "saddles_on_the_way": 1, "H_moves_Å": [2.63], "film's_change": {"furthest_move": "O by 1.04 Å", "move_over_0.5_Å": "2 O and 1 Zn", "bonds_broken": "1 In–O and 1 Zn–O", "bonds_made": "2 In–O"}, "saddle": {"its_unstable_mode_moves_most": "H", "hydrogen": [{"nearest_O_Å": 2.401, "its_metals": "Zn at 1.83 Å (4 O), In at 2.00 Å (4 O)", "Bader_charge_e": -0.46}], "atoms_within_3.5_Å_of_the_moving_H_xyz": "H 0.00 0.00 0.00; Zn 0.79 -0.42 1.59; In 0.17 -0.58 -1.90; Zn -1.89 1.26 -0.67; O -0.25 1.55 -1.81; O -0.64 -2.29 -1.08; O -0.66 -1.70 1.89; O 0.58 1.41 2.24; O 1.81 -2.12 0.83; In -2.27 -1.79 0.48; Zn 0.23 3.09 -0.62; O -1.55 2.79 0.46; Zn -1.22 1.96 2.28; O -3.25 0.23 0.53; O 2.47 2.19 -0.58; Zn 1.98 2.35 1.45; In 0.23 -3.45 0.53", "imaginary_wavenumber_cm⁻¹": 217}, "end": {"hydrogen_is": "H on metal", "hydrogen": [{"nearest_O_Å": 2.488, "its_metals": "Zn at 1.85 Å (4 O), In at 1.88 Å (4 O)", "Bader_charge_e": -0.42}]}, "end_over_the_start_eV": {"r²SCAN": 0.28, "HSE06": 0.37, "DD-PBE0": 0.37, "HISS": 0.48, "HSE06, relaxed": 0.36}, "barrier_eV": {"r²SCAN": 0.53, "HSE06": 0.6, "DD-PBE0": 0.6, "HISS": 0.73, "HSE06, relaxed": 0.59}, "barrier's_range_across_methods": {"eV": 0.19, "percent_of_their_mean": 32}, "zero-point_change_eV": -0.06, "rates": {"100 °C": {"prefactor_THz": 64.0, "log10_of_the_rate_per_second": {"r²SCAN": 6.6, "HSE06": 5.8, "DD-PBE0": 5.7, "HISS": 4.0, "HSE06, relaxed": 5.8}, "range_in_decades": 2.6, "H's_rate_over_D's": 1.4}, "250 °C": {"prefactor_THz": 48.0, "log10_of_the_rate_per_second": {"r²SCAN": 8.5, "HSE06": 7.9, "DD-PBE0": 7.9, "HISS": 6.7, "HSE06, relaxed": 8.0}, "range_in_decades": 1.9, "H's_rate_over_D's": 1.3}, "400 °C": {"prefactor_THz": 42.0, "log10_of_the_rate_per_second": {"r²SCAN": 9.6, "HSE06": 9.2, "DD-PBE0": 9.1, "HISS": 8.2, "HSE06, relaxed": 9.2}, "range_in_decades": 1.4, "H's_rate_over_D's": 1.3}}}, {"hop": "from H on metal to a hydroxyl", "saddles_on_the_way": 1, "H_moves_Å": [2.45], "film's_change": {"furthest_move": "O by 0.90 Å", "move_over_0.5_Å": "3 O and 1 Zn", "bonds_broken": "2 In–O and 2 Zn–O", "bonds_made": "1 In–O"}, "saddle": {"its_unstable_mode_moves_most": "H", "hydrogen": [{"nearest_O_Å": 1.482, "its_metals": "Zn at 1.75 Å (4 O), In at 1.92 Å (5 O)", "Bader_charge_e": -0.15}], "atoms_within_3.5_Å_of_the_moving_H_xyz": "H 0.00 0.00 0.00; O -1.05 0.93 0.47; Zn 0.73 1.04 -1.20; In 0.48 -1.85 -0.07; Zn -1.58 -0.08 2.02; Zn 1.11 1.72 1.61; O -0.69 0.69 -2.51; O -0.84 -1.96 1.78; In -2.36 1.12 -1.11; O 1.02 2.69 -0.20; O 0.26 0.34 2.91; O 2.01 -1.92 1.49; O -0.73 -2.53 -1.73; O 2.90 1.13 1.18; Zn -0.38 -1.15 -3.16; O 2.20 -2.19 -1.42", "imaginary_wavenumber_cm⁻¹": 1067}, "end": {"hydrogen_is": "a hydroxyl", "hydrogen": [{"nearest_O_Å": 0.983, "next_O_Å": 2.7, "between_those_O_Å": 2.95, "nearest_O's_metals": "Zn at 1.95 Å (5 O), In at 2.08 Å (5 O)", "Bader_charge_e": 0.45}], "trapped_electrons": {"of_the_highest_filled_level": "Zn with 3 O has 13% (and gains 0.42 e), In with 5 O has 12% (and gains 0.50 e)", "closest_of_those_metals": "Zn–In at 2.87 Å, against 3.11 in the perfect film"}}, "end_over_the_start_eV": {"r²SCAN": 0.48, "HSE06": 0.41, "DD-PBE0": 0.43, "HISS": 0.54, "HSE06, relaxed": 0.39}, "barrier_eV": {"r²SCAN": 1.24, "HSE06": 1.24, "DD-PBE0": 1.25, "HISS": 1.33, "HSE06, relaxed": 1.22}, "barrier's_range_across_methods": {"eV": 0.11, "percent_of_their_mean": 9}, "zero-point_change_eV": -0.05, "rates": {"100 °C": {"prefactor_THz": 620.0, "log10_of_the_rate_per_second": {"HSE06": -1.9, "DD-PBE0": -2.1, "HISS": -3.2, "HSE06, relaxed": -1.7}, "range_in_decades": 1.5, "H's_rate_over_D's": 2.6}, "250 °C": {"prefactor_THz": 330.0, "log10_of_the_rate_per_second": {"HSE06": 2.6, "DD-PBE0": 2.5, "HISS": 1.7, "HSE06, relaxed": 2.8}, "range_in_decades": 1.1, "H's_rate_over_D's": 1.8}, "400 °C": {"prefactor_THz": 260.0, "log10_of_the_rate_per_second": {"HSE06": 5.2, "DD-PBE0": 5.1, "HISS": 4.5, "HSE06, relaxed": 5.3}, "range_in_decades": 0.8, "H's_rate_over_D's": 1.6}}, "notes": ["At the saddle, in r²SCAN, the highest filled level lies over the conduction edge or within 0.3 eV of it, so in a larger cell the band may take its electrons.", "At the end, in r²SCAN and HSE06, the highest filled level lies over the conduction edge or within 0.3 eV of it, so in a larger cell the band may take its electrons."]}]}], "note_on_the_runs": "A run of rough relaxations has up to four, with the time of all and the steps of the longest.", "run_times": ["rough r²SCAN relaxations of a search, in our DFT code, 10 runs (157 atoms): 74 to 420 s each on 8 vCPUs (AMD EPYC).", "rough r²SCAN bands, with their saddles and descents, in our DFT code, 50 runs (157 atoms): 76 to 2,222 s each on 8 vCPUs (AMD EPYC, Intel Xeon).", "r²SCAN saddle search and single point, in our DFT code, 6 runs (157 atoms): 181 to 302 s each on 8 vCPUs (AMD EPYC).", "single points in HSE06, DD-PBE0, HISS, with the search for lower states, in our DFT code, 6 runs (157 atoms): 776 to 5,151 s each on 16 vCPUs (AMD EPYC, Intel Xeon).", "HSE06 saddle search and single point, in our DFT code, 5 runs (157 atoms): 552 to 3,194 s each on 16 vCPUs (AMD EPYC, Intel Xeon).", "r²SCAN relaxation and single point, in our DFT code, 5 runs (157 atoms): 121 to 445 s each on 8 vCPUs (AMD EPYC, Intel Xeon).", "single points in HSE06, DD-PBE0, HISS, with the search for lower states, in our DFT code, 4 runs (157 atoms): 38 to 40 s each on one H100.", "HSE06 relaxation and single point, in our DFT code, 2 runs (157 atoms): 395 to 1,904 s each on 16 vCPUs (AMD EPYC, Intel Xeon).", "the whole cell's rough r²SCAN force constants, by finite differences, in our DFT code, 3 runs (157 atoms): 9,130 to 20,641 s each on 4 vCPUs (AMD EPYC, Intel Xeon).", "the whole cell's rough r²SCAN force constants, by finite differences, in our DFT code, 5 runs (157 atoms): 159 to 182 s each on one H100.", "HSE06 relaxation and single point, in our DFT code, 3 runs (157 atoms): 22 to 23 s each on one H100.", "single points in r²SCAN, HSE06, DD-PBE0, HISS, with the search for lower states, in our DFT code, 2 runs (157 atoms): 57 to 58 s each on one H100."]}